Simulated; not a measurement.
{"formula": "Mg4MnSe5", "space_group": "Cm", "property": "refractive index and optical absorption", "method": {"name": "r²SCAN+rVV10 by independent particles, moved to HSE06's gap, without excitons, local fields, phonons or spin–orbit coupling", "program": "dft", "known_error": "We have no test on magnets, and in our tests on 54 other crystals with direct gaps over 1.2 eV, it missed the refractive index measured below the gap by 3% on average."}, "notes": ["In a magnet one shift for all transitions is crude, and those within an ion's own shell, which colour many such crystals, are missing.", "The onsets share the error of HSE06's gap. In our tests on eight chalcogenides of divalent manganese, HSE06 missed the measured gap by 0.3 eV on average, and was about 1 eV too narrow in the one oxide.", "The remaining notes are on the crystal's structure and ground state.", "Without a U, the gap in r²SCAN+rVV10 of a compound with moments on an open d shell can be several times too narrow.", "r²SCAN+rVV10 can choose the wrong magnetic order, or give one to a crystal that really has none."], "structure": {"cell": {"a": 13.866, "b": 4.176, "c": 10.239, "beta": 119.54}, "sites": [["Mg", "2a", 0, 0, 0], ["Mg", "2a", 0.2008, 0, 0.8012], ["Mg", "2a", 0.399, 0, 0.597], ["Mg", "2a", 0.598, 0, 0.3986], ["Mn", "2a", 0.7988, 0, 0.1988], ["Se", "2a", 0.2016, 0, 0.0529], ["Se", "2a", 0.4003, 0, 0.8486], ["Se", "2a", 0.6, 0, 0.6503], ["Se", "2a", 0.798, 0, 0.446], ["Se", "2a", 0.9969, 0, 0.2483]], "relaxed_in": "r²SCAN+rVV10", "starting_structure": "a guess, made by putting other elements into another crystal's structure, and relaxing or resizing it with learned potentials"}, "values": {"refractive_index_at_long_wavelengths": 2.13, "electronic_permittivity": 4.54, "refractive_index_at_589_nm": 2.22, "refractive_index_at_589_nm_by_polarisation": {"at 51° from c": 2.21, "at 22° from a": 2.21, "along b": 2.24}, "birefringence_at_long_wavelengths": 0.016, "birefringence_at_589_nm": 0.024, "abbe_number": 17, "onset_of_direct_absorption_at_1_per_μm_eV": 3.49, "onset_above_band_gap_eV": 0.06, "onset_of_direct_absorption_at_10_per_μm_eV": 3.92, "direct_absorption_at_589_nm_per_μm": 0, "efficiency_of_an_ideal_solar_cell_0.5_μm_thick_by_direct_absorption_percent": 1.3}, "ground_state": {"method": "r²SCAN+rVV10", "program": "dft", "energy_above_hull_meV_per_atom": 29, "magnetic_order": "antiferromagnetic"}, "notes_on_the_results": {"notes": ["Every transition is moved up by 0.55 eV, which makes the least direct gap 3.43 eV, as in HSE06. That is also its band gap.", "The transition across r²SCAN+rVV10's least direct gap is allowed: its Kane energy 2|p|²/m is 4.24 eV, as a mean over polarisations. That is summed over the 2 transitions within about 0.03 eV of the lowest. Another strong transition lies only 0.11 eV higher, and isn't counted.", "Some polarisation reaches 1 per μm at 3.45 eV, and at 3.56 eV all of them do, a spread of 0.10 eV. The first polarisation lies at 14° from a and the last at 22° from b, 89° apart.", "Up to 10 eV, the mean ε₂, smoothed by 0.1 eV, has peaks of 5.4 at 5.4 eV, 8.6 at 6.6 eV and 7.6 at 8.3 eV."]}, "run_times": {"this_property": ["HSE06 single point with band energies (20 atoms, 18 k-points, bands at 8 k-points, spin-polarised): 1.8 min on 32 vCPUs (AMD EPYC).", "r²SCAN+rVV10 single point with independent-particle optics, 2 runs (20 atoms, 80 k-points, spin-polarised): 1.7 min (1 k-point for the optics, 51 empty bands) and 54 min (104 empty bands, k·p interpolation between the k-points) on 16 vCPUs (AMD EPYC).", "Together these used 16 vCPU-hours."]}}